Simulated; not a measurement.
{"formula": "CrNi5Sb", "space_group": "P4/mmm", "property": "orbital make-up of the electronic states", "method": {"name": "r²SCAN, with Löwdin's projections of the states", "program": "our DFT code", "known_error": "In our tests on 61 crystals, our DFT code and VASP agreed within 0.05 eV on a centre and 1 point on a share nine times in ten, but another choice of orbitals often changes a share by 10 to 60% of itself, and typically moves a centre by 0.1 eV, or by 0.3 for an early metal's d and 0.7 for a metal's p."}, "notes": ["Our DFT code projects the states on free atoms' orbitals, made orthogonal by Löwdin's method, and our own script averages over energy, so counts and shares are approximate.", "A shell's centre is the mean energy of the middle 80% of its filled states, over all its element's atoms, and its marks are the means around their 10% and 90% points. Its count includes its share of the bonds, so a formally empty shell has one too.", "Energies are from the Fermi level, and states are counted down to −12 eV, or −17 for Cr 3d, Sb 5s and Sb 5p. A shell may have gaps between its marks, so its centre is a mean and needn't be a level. Weight in a distant band can pull a mark far out, and the centre too.", "Densities of states are of both spins, and are converged to about 5%, except beside narrow peaks and in dips. Those at the Fermi level are averaged over about 0.1 eV, so beside a steep edge they take in its tail.", "The rest of the states lies in shells that aren't named, such as most elements' outer s, or in no orbital, as between the atoms. Most metals' empty p shells aren't projected on, so their neighbours' counts and shares take in part of that weight.", "These states are calculated without spin–orbit coupling, which would split Sb 5p.", "The remaining notes are on the crystal's structure and ground state.", "r²SCAN puts the magnetic metals Cr, Fe and Co too low in energy beside many of their compounds, so one that has been made can seem unstable, most of all where that element is among its competing phases.", "r²SCAN can give a metal moments that are too large, or that the real one lacks, and can choose the wrong order."], "structure": {"cell": {"a": 3.538, "c": 7.213}, "sites": [["Cr", "1a", 0, 0, 0], ["Ni", "1c", 0.5, 0.5, 0], ["Ni", "4i", 0, 0.5, 0.2431], ["Sb", "1d", 0.5, 0.5, 0.5]], "relaxed_in": "r²SCAN", "starting_structure": "a guess, made by putting other elements into a known structure and scaling its cell"}, "values": {"filled_shells": {"Cr 3d": {"electrons_per_atom": 5.1, "centre_eV": -2.44, "lower_mark_eV": -4.5, "upper_mark_eV": -0.4}, "Ni 3d": {"electrons_per_atom": 8.9, "centre_eV": -2.13, "lower_mark_eV": -3.9, "upper_mark_eV": -0.8}, "Sb 5s": {"electrons_per_atom": 1.7, "centre_eV": -10.36, "lower_mark_eV": -12.0, "upper_mark_eV": -4.4}, "Sb 5p": {"electrons_per_atom": 3.6, "centre_eV": -4.41, "lower_mark_eV": -6.7, "upper_mark_eV": -1.6}}, "states_at_the_fermi_level_per_eV_per_atom": 0.54, "mean_states_per_eV_per_atom_in_ranges_from_the_fermi_level": {"−1.5 to 0 eV": 1.59, "−0.3 to 0 eV": 0.69, "0 to 0.3 eV": 0.89, "0 to 1.5 eV": 0.64}, "shares_at_the_fermi_level_percent": {"Ni 3d": 59, "Cr 3d": 25, "Sb 5p": 4, "Sb 5s": 2, "the rest": 10}, "states_at_the_fermi_level_per_eV_per_atom_of_its_element": {"Cr 3d": 0.95, "Ni 3d": 0.44, "Sb 5s": 0.067, "Sb 5p": 0.15}}, "ground_state": {"method": "r²SCAN", "program": "our DFT code", "energy_above_hull_meV_per_atom": 89, "magnetic_order": "ferromagnetic"}, "notes_on_the_results": {"notes": ["Within 1.5 eV of the Fermi level the density of states, per eV and atom and averaged over about 0.1 eV, is highest (2.65) at the lower end of that range. Within 1.5 eV of the Fermi level it is lowest (0.44) at +0.90 eV."]}, "run_times": {"this_property": ["Our DFT code, r²SCAN single point with density of states (7 atoms, 500 k-points, 3,249-point k-mesh for the density of states, spin-polarised): 51 s on 16 vCPUs (Intel Xeon)."]}}